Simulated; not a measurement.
{"formula": "C7H7BF3KO", "space_group": "Pca2_1", "property": "spin–orbit splittings at the band edges", "method": {"name": "r²SCAN with spin–orbit coupling", "program": "dft", "known_error": "In our tests on 11 semiconductors with no atom heavier than tellurium, r²SCAN's split-off energies were typically 5% under the measured ones (in Carrier and Wei, arXiv:cond-mat/0403409), while its gaps are usually too narrow, and its spin splittings have had only one test against measurement (Sakano et al., arXiv:1205.3005)."}, "notes": ["The bands, and so the gap, were made self-consistent with spin–orbit coupling, with no atom moved.", "Coordinates of k are in the reciprocal axes of the conventional cell.", "The remaining notes are on the crystal's structure and ground state.", "The gap in r²SCAN+rVV10 is typically 20 to 30% too narrow, by our tests."], "values": {"r²SCAN_gap_without_the_coupling_eV": 4.18, "r²SCAN_gap_with_the_coupling_eV": 4.18, "valence_top_at": "near k = (0.33, 0.5, 0)", "conduction_bottom_at": "zone-boundary point k = (0, 0.5, 0)", "valence_spin_splitting_meV": 0, "conduction_spin_splitting_meV": 0, "conduction_spin_splitting_coefficient_α_eV_Å": "under 0.05"}, "structure": {"cell": {"a": 7.068, "b": 16.914, "c": 7.256}, "sites": [["K", "4a", 0.0637, 0.0798, -0.0183], ["H", "4a", 0.0676, 0.494, 0.503], ["H", "4a", 0.0959, 0.5935, 0.5781], ["H", "4a", 0.2233, 0.2411, 0.422], ["H", "4a", 0.2352, 0.3728, 0.5646], ["H", "4a", 0.2411, 0.6881, 0.4053], ["H", "4a", 0.2512, 0.8182, 0.264], ["H", "4a", 0.2544, 0.5528, 0.4115], ["B", "4a", 0.0133, 0.8884, 0.0029], ["C", "4a", 0.0005, 0.3511, 0.7455], ["C", "4a", 0.0121, 0.801, 0.0852], ["C", "4a", 0.1081, 0.5532, 0.4607], ["C", "4a", 0.1227, 0.2552, 0.5304], ["C", "4a", 0.1298, 0.3301, 0.6081], ["C", "4a", 0.1375, 0.7028, 0.3011], ["C", "4a", 0.1415, 0.7775, 0.22], ["O", "4a", 0.0192, 0.4251, 0.8171], ["F", "4a", 0.0806, 0.0561, 0.6237], ["F", "4a", 0.0872, 0.1068, 0.3333], ["F", "4a", 0.1956, 0.921, 0.974]], "relaxed_in": "r²SCAN+rVV10", "starting_structure": "a measured one from the Crystallography Open Database"}, "ground_state": {"method": "r²SCAN+rVV10", "program": "dft", "energy_above_hull_meV_per_atom": 201, "magnetic_order": "none"}, "notes_on_the_results": {"notes": ["Without the coupling, neither edge is a threefold level that lies clear of the other bands, so no split-off energy is given.", "Spins at the valence edge: the band's two branches lie within 1 meV of each other. The edge lies 0.148 Å⁻¹ from the zone-boundary point k = (0.5, 0.5, 0), where time reversal makes them meet, and 7.0 meV higher than the band there. That is more than the splitting, so the edge has been moved by something else, and no linear coefficient describes it.", "Spins at the conduction edge: the band's two branches lie within 1 meV of each other. Near the zone-boundary point k = (0, 0.5, 0) they have no splitting that is linear in k, or one with a coefficient under 0.05 eV Å."]}, "run_times": {"this_property": ["r²SCAN single point, 2 runs (80 atoms): 11 s (12 k-points) and 26 s (60 k-points) on 16 vCPUs (AMD EPYC).", "r²SCAN single point with band energies, 2 runs (80 atoms, 12 k-points): 18 s (bands at 12 k-points) and 29 s (bands at 34 k-points) on 16 vCPUs (AMD EPYC).", "r²SCAN+SOC single point with band energies (80 atoms, 12 k-points, with a search for the band edges over many further k-points): 5.3 min on 16 vCPUs (AMD EPYC).", "Together these used 1.8 vCPU-hours."]}}